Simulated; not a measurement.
{"formula": "Sr3IrO6", "space_group": "R-3", "property": "surface energy and band edges", "of": {"face": "(1 0 -1 1)", "termination": "half a plane of Ir, with SrO2 at 0.44 Å beneath it as cut"}, "method": {"name": "r²SCAN on a slab, with HSE06 for the band edges that are marked so", "program": "dft"}, "notes": ["The cut leaves half of one plane on each side, and a face that ends in a whole plane can have very different values.", "The cut breaks 12.9 Sr–O (2.45 to 2.51 Å) and 6.4 Ir–O (1.95 Å) bonds per nm², for the two new faces together.", "The slab is bare and stoichiometric. A learned potential (PET-OMat) chose its cut and starting positions, from which r²SCAN relaxed it, with its middle held.", "The values leave out spin–orbit coupling.", "The remaining notes are on the crystal's structure and ground state.", "With spin–orbit coupling a gap in r²SCAN is usually too narrow, so it needn't be nearer the real one than the gap without.", "The magnetic orders were compared without spin–orbit coupling, which is strong on Ir, and can change which is lowest.", "r²SCAN can choose the wrong magnetic order, or give one to a crystal that really has none."], "caution": "Some of these results are doubtful; see the notes after them.", "structure": {"cell": {"a": 9.841, "c": 11.389}, "sites": [["Sr", "18f", 0.0409, 0.27, 0.2039], ["Ir", "3a", 0, 0, 0], ["Ir", "3b", 0, 0, 0.5], ["O", "18f", 0.0261, 0.1724, 0.9014], ["O", "18f", 0.0255, 0.1768, 0.4059]], "relaxed_in": "r²SCAN", "starting_structure": "a calculated one from the Alexandria database", "slab": {"atoms": 120, "thickness_A": 20.5, "surface_cell": {"a": 6.83, "b": 13.67, "gamma": 87.9}}}, "values": {"surface_energy_J_per_m2": null, "ionisation_energy_eV": null, "electron_affinity_eV": null}, "ground_state": {"method": "r²SCAN", "program": "dft", "energy_above_hull_meV_per_atom": 38, "magnetic_order": "ferrimagnetic"}, "notes_on_the_results": {"notes": ["Those differ slightly, which adds to the error of any difference between the runs, and can by itself fail a check.", "The slab, or the cell that it's set against, may not have kept the crystal's state of spins and orbitals, since the slab has under a quarter of that cell's gap. So its figures are unreliable, and none is given as a value.", "The remaining notes are on the crystal's structure and ground state.", "The crystal lies 38 meV per atom above another structure of this formula, one built by analogy with a form of Sr₃WO₆, in space group P1.", "Its opposed Ir moments are equal, as in an antiferromagnet, and it counts as ferrimagnetic only because no symmetry relates their sites.", "Without a U, the gap in r²SCAN of a compound with moments on an open d shell can be several times too narrow."], "on_the_method": {"known_error": "None applies, since it gives no value."}}, "run_times": {"this_property": ["The learned potential PET-OMat, first guess at the structure, which DFT may not use (20 atoms): 10 s on 4 vCPUs (AMD EPYC).", "The learned potential PET-OMat, screening and relaxations of candidate slabs, 4 runs: from 1.7 min (at most 96 atoms, 1 face) to 5.6 min (at most 96 atoms, 12 faces) on 16 vCPUs (AMD EPYC), summing to 17 min.", "r²SCAN relaxation in a fixed cell, 6 runs (spin-polarised, cell with vacuum): from 1.7 min (60 atoms, 12 k-points, 5 steps) to 6.8 min (120 atoms, 8 k-points, 6 steps) on 16 vCPUs (AMD EPYC), summing to 22 min.", "r²SCAN single point, 22 runs (spin-polarised): from 11 s (20 atoms, 5×5×5 k-mesh) to 16 min (100 atoms, 48 k-points, cell with vacuum) on 16 vCPUs (AMD EPYC), summing to 78 min.", "r²SCAN single point with band energies, 4 runs (spin-polarised): from 8 s (20 atoms, 54 k-points, bands at 1 k-point) to 8.1 min (120 atoms, 15 k-points, bands at 17 k-points, cell with vacuum) on 16 vCPUs (AMD EPYC), summing to 19 min.", "r²SCAN single point with band energies (20 atoms, 3×3×3 k-mesh, bands at 1 k-point, spin-polarised): 12 s on 4 vCPUs (AMD EPYC).", "HSE06 single point with band energies (20 atoms, 3×3×3 k-mesh, bands at 3 k-points, spin-polarised): 40 s on 16 vCPUs (AMD EPYC).", "HSE06 single point, 3 runs (6 k-points, spin-polarised, cell with vacuum): from 5.1 min (60 atoms) to 22 min (80 atoms) on 16 vCPUs (AMD EPYC), summing to 35 min.", "r²SCAN relaxation in a fixed cell, with its SCF unconverged (80 atoms, 8 k-points, spin-polarised, cell with vacuum, 5 steps): 39 min on 16 vCPUs (AMD EPYC).", "r²SCAN relaxation in a fixed cell (80 atoms, 8 k-points, spin-polarised, cell with vacuum, 18 steps): 3.7 h on 32 vCPUs (AMD EPYC).", "Together these used 176 vCPU-hours.", "These runs were for 6 cuts of its faces together."]}}